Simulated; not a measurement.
{"material": "amorphous Zn₄₀Ta₃₁Ti₂₉ oxide", "family": "optical oxide films and glasses", "design": {"base": "Ta", "second": "Zn", "second_percent": 40, "third": "Ti", "third_percent": 29, "fourth": null, "fourth_percent": 0}, "nominal_atomic_percent": {"O": 63.7, "Ta": 11.25, "Ti": 10.53, "Zn": 14.52}, "method": "One cell of this glass, which learned potentials quenched from the melt and DFT then relaxed. One cell's values scatter about the glass's. Springs kept the hot anions from pairing. So fast a quench leaves more disorder than a real glass has, and the composition may really crystallise or unmix. VASP then calculated the cells in r²SCAN+rVV10 at one k-point, without spin. A cell counts as relaxed if no force is over 0.15 eV/Å. A learned potential proposes how the ions follow a strain or a field, and directions in which it slides are pinned. That can leave one cell's modulus a fifth too high. The moduli are Voigt's averages, an upper bound. Neighbours are counted within 1.32 times the cation's usual distance to its three nearest anions, and their means are over the cations. The mean bond length averages each kind of bond's median. The formation energy is from the elements' crystals and molecules, whose runs had their own cutoff and k-meshes, with no correction. The electrons' responses are plain r²SCAN's. The spectrum is of independent electrons on a finer mesh, with the empty bands raised by HSE06's shift. Tauc's line is fitted where α is 30,000 to 200,000 per cm, and no gap is given where it ends well below the cells' lowest transitions. The index is at 633 nm, from ε∞ in a finite field, with that spectrum's dispersion.", "check_against_measurements": {"summary": "Against measurements on dense films and bulk glasses of oxides and oxynitrides, this method's mean error, and its root-mean-square error in a change, were: density 1% low and 5% (45 cases); Young's modulus 18% low and 21% (29 cases); index 1% high and 3% (34 cases); dielectric constant κ 3% low and 37% (76 cases); Tauc gap 13% low and 23% (31 cases, and 1 with no value). Over amorphous materials of all sorts, they were 1% high and 2% for 50 bond lengths, and 1% high and 13% for 53 coordination numbers. No formation energy or thermal conductivity was compared.", "properties": {"density": {"bar": "met", "least_change_taken_as_resolved": "12%"}, "Young's modulus": {"bar": "missed, with an error in a change of 21% (23% among films), against a bar of 11% and 64% for predicting no change", "least_change_taken_as_resolved": "26%"}, "refractive index": {"bar": "missed, with an error in a change of 4.1% among films, against a bar of 3.5% and 19% for predicting no change", "least_change_taken_as_resolved": "7%"}, "dielectric constant κ": {"bar": "missed, with an error in a change of 37% (45% among films), against a bar of 15% and 90% for predicting no change", "least_change_taken_as_resolved": "57%"}, "Tauc gap": {"bar": "missed, with an error in a change of 23%, against a bar of 9% and 39% for predicting no change", "least_change_taken_as_resolved": "26%"}, "mean bond length": {"bar": "missed, with an error in a change of 2.7% among films, against a bar of 2% and 22% for predicting no change", "least_change_taken_as_resolved": "4%"}, "mean coordination number": {"bar": "missed, with an error in a change of 13% (15% among films), against a bar of 10% and 69% for predicting no change", "least_change_taken_as_resolved": "17%"}}}, "atoms_in_the_cell": {"O": 65, "Ta": 12, "Ti": 10, "Zn": 15}, "density_g_per_cm3": 6.043, "youngs_modulus_gpa": 88.515, "mean_coordination": 5.027, "mean_bond_length_angstrom": 1.944, "formation_energy_ev_per_atom": -2.678, "bulk_modulus_gpa": 78.679, "shear_modulus_gpa": 33.72, "failures": [], "structure_from_the_learned_potential": {"cubic_cell_side_angstrom": 10.883, "positions_angstrom": {"O": [[5.615, 0.985, 4.475], [9.963, 0.991, 7.07], [0.33, 4.488, 0.088], [8.559, 3.725, 4.606], [8.67, 10.367, 4.242], [8.361, 5.212, 10.115], [8.46, 9.689, 1.944], [7.485, 1.696, 9.145], [0.542, 0.093, 1.445], [1.377, 2.541, 2.147], [10.206, 4.459, 2.548], [7.398, 7.19, 3.855], [7.291, 4.91, 2.463], [3.885, 5.501, 6.699], [6.788, 7.499, 0.535], [6.852, 2.192, 2.625], [7.302, 8.533, 9.292], [10.296, 7.228, 7.715], [9.87, 8.034, 10.285], [2.553, 0.36, 7.026], [5.176, 9.655, 9.607], [3.011, 4.337, 1.075], [3.154, 10.594, 0.447], [4.693, 6.746, 2.705], [5.669, 9.499, 3.053], [3.666, 4.385, 9.392], [1.962, 4.542, 3.742], [9.828, 7.503, 5.072], [6.095, 5.086, 5.399], [4.081, 7.475, 0.103], [10.151, 1.98, 9.751], [10.033, 4.061, 8.182], [2.892, 8.811, 2.517], [8.642, 10.441, 10.347], [1.98, 7.423, 4.824], [7.356, 2.097, 6.452], [4.73, 8.262, 7.516], [0.451, 2.758, 5.636], [0.707, 0.395, 4.348], [3.807, 9.833, 5.147], [4.561, 1.614, 9.52], [2.12, 3.232, 7.715], [5.615, 6.33, 8.844], [4.926, 4.081, 3.364], [10.837, 10.302, 8.951], [1.554, 6.413, 1.786], [1.342, 8.612, 7.148], [7.509, 5.724, 7.201], [4.416, 2.355, 6.724], [10.67, 8.909, 3.138], [1.736, 8.141, 9.937], [4.032, 1.841, 1.489], [6.984, 8.123, 6.58], [2.132, 2.047, 10.384], [4.985, 7.23, 5.051], [5.462, 0.146, 7.189], [5.758, 3.656, 0.095], [5.844, 3.762, 8.035], [6.284, 0.388, 0.82], [9.487, 1.652, 2.903], [8.004, 10.42, 7.552], [9.052, 7.323, 1.77], [8.665, 3.123, 0.718], [0.948, 5.508, 6.32], [3.342, 1.813, 4.276]], "Ta": [[6.073, 5.835, 3.666], [6.396, 9.456, 7.85], [9.754, 3.841, 10.109], [9.259, 0.614, 8.841], [5.717, 6.535, 6.811], [1.151, 4.565, 1.991], [4.306, 8.594, 3.755], [10.379, 10.841, 3.058], [8.641, 3.349, 2.838], [0.3, 8.483, 8.909], [8.367, 8.724, 0.218], [4.964, 2.282, 3.125]], "Ti": [[0.552, 3.867, 7.011], [3.988, 3.294, 10.79], [4.184, 0.822, 5.65], [1.999, 1.18, 1.036], [5.533, 7.739, 10.042], [8.87, 8.226, 3.338], [4.813, 0.22, 10.717], [6.184, 1.929, 7.774], [3.918, 3.952, 7.669], [0.521, 7.303, 6.026]], "Zn": [[7.072, 2.107, 0.263], [2.654, 8.753, 0.572], [8.695, 7.106, 6.663], [8.009, 5.882, 0.99], [3.527, 6.14, 1.305], [7.06, 0.011, 2.809], [7.667, 4.033, 6.243], [3.127, 9.236, 6.935], [2.624, 1.436, 8.609], [8.479, 0.583, 5.804], [1.293, 7.808, 3.043], [2.695, 5.61, 5.12], [6.6, 4.752, 9.509], [1.56, 2.561, 4.117], [0.796, 0.787, 6.273]]}}, "structure_relaxed_by_dft": {"cubic_cell_side_angstrom": 10.867, "positions_angstrom": {"O": [[5.625, 0.979, 4.459], [9.969, 0.986, 7.06], [0.355, 4.485, 0.062], [8.546, 3.735, 4.607], [8.671, 10.321, 4.256], [8.357, 5.215, 10.106], [8.453, 9.706, 1.953], [7.481, 1.708, 9.13], [0.526, 0.076, 1.412], [1.371, 2.533, 2.118], [10.188, 4.46, 2.537], [7.398, 7.182, 3.847], [7.275, 4.905, 2.458], [3.876, 5.502, 6.697], [6.77, 7.481, 0.541], [6.838, 2.195, 2.613], [7.289, 8.546, 9.303], [10.29, 7.192, 7.706], [9.861, 8.028, 10.269], [2.56, 0.352, 7.006], [5.158, 9.661, 9.573], [3.017, 4.324, 1.083], [3.131, 10.575, 0.424], [4.655, 6.737, 2.724], [5.643, 9.485, 3.025], [3.646, 4.38, 9.383], [1.953, 4.531, 3.726], [9.811, 7.49, 5.072], [6.112, 5.089, 5.408], [4.074, 7.497, 0.128], [10.154, 1.981, 9.745], [9.963, 4.038, 8.137], [2.858, 8.823, 2.522], [8.655, 10.438, 10.343], [1.993, 7.407, 4.824], [7.349, 2.105, 6.452], [4.73, 8.25, 7.503], [0.437, 2.747, 5.607], [0.741, 0.403, 4.313], [3.827, 9.819, 5.155], [4.561, 1.612, 9.494], [2.09, 3.22, 7.7], [5.594, 6.328, 8.849], [4.922, 4.084, 3.372], [10.83, 10.278, 8.936], [1.548, 6.414, 1.758], [1.33, 8.605, 7.117], [7.499, 5.713, 7.243], [4.397, 2.35, 6.723], [10.65, 8.899, 3.152], [1.762, 8.096, 9.896], [4.033, 1.822, 1.47], [6.974, 8.104, 6.588], [2.144, 2.055, 10.356], [4.998, 7.221, 5.046], [5.47, 0.163, 7.17], [5.752, 3.644, 0.084], [5.809, 3.782, 8.017], [6.287, 0.373, 0.802], [9.468, 1.645, 2.918], [8.005, 10.402, 7.548], [9.034, 7.359, 1.763], [8.674, 3.123, 0.723], [0.96, 5.481, 6.312], [3.354, 1.81, 4.265]], "Ta": [[6.051, 5.82, 3.671], [6.382, 9.449, 7.842], [9.747, 3.841, 10.082], [9.25, 0.611, 8.836], [5.702, 6.511, 6.821], [1.149, 4.561, 1.974], [4.284, 8.576, 3.743], [10.367, 10.823, 3.04], [8.621, 3.349, 2.837], [0.309, 8.454, 8.893], [8.357, 8.709, 0.235], [4.946, 2.28, 3.113]], "Ti": [[0.52, 3.841, 6.986], [3.983, 3.284, 10.773], [4.199, 0.809, 5.643], [1.974, 1.167, 1.01], [5.519, 7.739, 10.039], [8.838, 8.246, 3.37], [4.797, 0.227, 10.703], [6.166, 1.952, 7.768], [3.876, 3.944, 7.662], [0.524, 7.277, 6.016]], "Zn": [[7.079, 2.101, 0.263], [2.607, 8.74, 0.578], [8.68, 7.106, 6.675], [8.026, 5.886, 1.006], [3.528, 6.128, 1.288], [7.033, 0.017, 2.803], [7.712, 4.038, 6.274], [3.121, 9.213, 6.93], [2.609, 1.425, 8.585], [8.461, 0.576, 5.808], [1.272, 7.781, 3.049], [2.69, 5.576, 5.119], [6.604, 4.757, 9.488], [1.547, 2.524, 4.087], [0.804, 0.758, 6.252]]}}, "run_times": ["melt and quench on the learned potential PET-MAD-S 1.6 (with VASP's single points, to correct its pressure), 6 runs (96 to 102 atoms): 6,078 to 10,229 s each on 4 vCPUs (AMD EPYC).", "r²SCAN+rVV10 relaxation in VASP, 6 runs (96 to 102 atoms): 1,129 to 1,823 s each on 16 vCPUs (AMD EPYC, Intel Xeon).", "r²SCAN response to a field in VASP, 4 runs (96 to 102 atoms): 1,426 to 2,111 s each on 16 vCPUs (AMD EPYC, Intel Xeon).", "r²SCAN+rVV10 force constants in VASP, 4 runs (96 to 102 atoms): 1,466 to 2,398 s each on 16 vCPUs (AMD EPYC).", "r²SCAN+rVV10 elastic constants in VASP, 6 runs (96 to 102 atoms): 2,146 to 3,879 s each on 16 vCPUs (AMD EPYC).", "HSE06 levels in VASP, 4 runs (96 to 102 atoms): 188 to 407 s each on 16 vCPUs (AMD EPYC, Intel Xeon).", "r²SCAN optical spectrum in VASP, 4 runs (96 to 102 atoms): 536 to 1,005 s each on 16 vCPUs (AMD EPYC)."]}